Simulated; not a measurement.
{"formula": "K2HgZnF6", "space_group": "Fm-3m", "property": "relaxed structure and formation energy", "method": {"name": "r²SCAN", "program": "dft", "known_error": "On oxides and halides in our tests, it missed measured formation enthalpies by 0.07 eV per atom and volumes by 1% on average. Its competing phases and elements may have used any of our builds. Put on one zero, their energies agreed within 0.13 meV per atom in nine of ten, but about one magnetic run in fifty ended in another state."}, "notes": ["A learned potential took the relaxation's first steps, and DFT finished it. No distortion of lower symmetry was looked for, except any that an order of spins or orbitals brings, so the crystal may be unstable against one.", "The values with spin–orbit coupling rest on a further run, with no atom moved. All the others leave it out.", "The hull is built from a list of measured and predicted phases of these elements, in the same method. Most of those were relaxed by a learned potential and then loosely by DFT, which in a few left the potential's cell as it was.", "The formation energy is relative to bcc K, solid Hg, hcp Zn and F₂ molecules.", "Our list of phases has no other structure of this formula, so none was compared.", "The gap of a halide in r²SCAN is typically 25 to 35% too narrow, by our tests."], "structure": {"cell": {"a": 8.548}, "sites": [["K", "8c", 0.25, 0.25, 0.25], ["Hg", "4a", 0, 0, 0], ["Zn", "4b", 0.5, 0.5, 0.5], ["F", "24e", 0.2654, 0, 0]], "relaxed_in": "r²SCAN", "before_relaxation": {"source": "a calculated one from the Alexandria database", "space_group": "Fm-3m", "cell": {"a": 8.713}, "sites": [["K", "8c", 0.25, 0.25, 0.25], ["Hg", "4a", 0, 0, 0], ["Zn", "4b", 0.5, 0.5, 0.5], ["F", "24e", 0.2651, 0, 0]]}}, "values": {"formation_energy_eV_per_atom": -2.481, "energy_above_hull_meV_per_atom": 25, "cohesive_energy_eV_per_atom": 3.37, "band_gap_eV": 2.26, "gap_is_direct": true, "least_direct_gap_eV": 2.26, "density_g_per_cm3": 4.87, "volume_Å3_per_atom": 15.61, "magnetic_order": "none", "formation_energy_with_spin_orbit_eV_per_atom": -2.475, "band_gap_with_spin_orbit_eV": 2.21, "least_direct_gap_with_spin_orbit_eV": 2.21, "dimensions_of_bonding": 3, "is_polar": false, "nearest_neighbours_Å": {"Zn–F": 2.01, "Hg–F": 2.27, "K–F": 3.02}, "neighbours": {"K": "12 F at 3.02 Å [KF₁₂ cuboctahedron]", "Hg": "6 F at 2.27 Å [HgF₆ octahedron]", "Zn": "6 F at 2.01 Å [ZnF₆ octahedron]", "F": "1 Zn at 2.01 Å, 1 Hg at 2.27 Å (Zn–F–Hg 180°) and 4 K at 3.02 Å"}, "shortest_distances_of_other_pairs_Å": {"K–Hg": 3.7, "K–Zn": 3.7}, "lowest_mixture_of_other_formulas": [{"formula": "KHgF3", "space_group": "Pmma", "share_of_atoms": 0.5, "formation_energy_eV_per_atom": -2.177, "structure_is_from": "Alexandria"}, {"formula": "KZnF3", "space_group": "Pm-3m", "share_of_atoms": 0.5, "formation_energy_eV_per_atom": -2.836, "structure_is_from": "the Materials Project"}], "energy_above_that_mixture_meV_per_atom": 25}, "notes_on_the_results": {"notes": ["Through its 6 F, Hg shares corners with 6 Zn. Through its 6 F, Zn shares corners with 6 Hg. That count leaves out K.", "No moments survive from a start with parallel spins.", "The band gap is direct, at Γ."]}, "run_times": {"relaxation_and_ground_state": ["The learned potential PET-MAD, first guess at the structure, which DFT may not use (10 atoms): 9 s on 4 vCPUs (AMD EPYC).", "r²SCAN single point, 3 runs (10 atoms): from 6 s (4×4×4 k-mesh) to 9 s (4×4×4 k-mesh, spin-polarised) on 4 vCPUs (Intel Xeon), summing to 22 s.", "r²SCAN relaxation (10 atoms, 4×4×4 k-mesh, 2 steps): 8 s on 4 vCPUs (Intel Xeon).", "r²SCAN single point with band energies, 2 runs (10 atoms, 4×4×4 k-mesh): 5 s (bands at 2 k-points) and 11 s (bands at 32 k-points) on 4 vCPUs (Intel Xeon).", "r²SCAN+SOC single point with band energies (10 atoms, 4×4×4 k-mesh, bands at 8 k-points): 12 s on 4 vCPUs (Intel Xeon).", "Together these used 4.5 vCPU-minutes."]}}